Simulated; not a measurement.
{"formula": "LiCuNpS3", "space_group": "Cmcm", "property": "orbital make-up of the electronic states", "method": {"name": "r²SCAN, with Löwdin's projections of the states", "program": "our DFT code", "known_error": "In our tests on 61 crystals, our DFT code and VASP agreed within 0.05 eV on a centre and 1 point on a share nine times in ten, but another choice of orbitals often changes a share by 10 to 60% of itself, and typically moves a centre by 0.1 eV, or by 0.3 for an early metal's d and 0.7 for a metal's p."}, "notes": ["Our DFT code projects the states on free atoms' orbitals, made orthogonal by Löwdin's method, and our own script averages over energy, so counts and shares are approximate.", "A shell's centre is the mean energy of the middle 80% of its filled states, over all its element's atoms, and its marks are the means around their 10% and 90% points. Its count includes its share of the bonds, so a formally empty shell has one too.", "Energies are from the valence-band top, and states are counted down to −12 eV, or −17 for Np 6d and S 3p. A shell may have gaps between its marks, so its centre is a mean and needn't be a level. Weight in a distant band can pull a mark far out, and the centre too.", "In reality the 5f states of Np are much changed by spin–orbit coupling and by correlation, which are left out, so their figures are only a rough guide.", "The shares of the highest filled and the lowest empty state are means over any states that are degenerate with them. Those within 0.3 eV can differ, since a flatter band nearby can outweigh that state.", "The rest of the states lies in shells that aren't named, such as most elements' outer s, or in no orbital, as between the atoms. Most metals' empty p shells aren't projected on, so their neighbours' counts and shares take in part of that weight.", "The d shell of Np is wide enough to take in part of the neighbours' states, so its weight in the filled states can be too high.", "The remaining notes are on the crystal's structure and ground state.", "A partly filled 5f shell has several states in r²SCAN, and a calculation can end in one that is up to 0.1 eV per atom above the lowest, with another gap and another ranking of the magnetic orders.", "The ground state's moments on neptunium are the spins alone, without the orbital moments that spin–orbit coupling brings. The real moments on neptunium, and their order, may be quite different, or they may vanish.", "r²SCAN puts the filled 5f levels of neptunium too high and the empty ones too low, so the real gap may be much wider than r²SCAN's.", "r²SCAN can choose the wrong magnetic order, or give one to a crystal that really has none."], "structure": {"cell": {"a": 3.872, "b": 12.123, "c": 10.338}, "sites": [["Li", "4c", 0, 0.2492, 0.25], ["Cu", "4c", 0, 0.5231, 0.25], ["Np", "4a", 0, 0, 0], ["S", "4c", 0, 0.914, 0.25], ["S", "8f", 0, 0.3613, 0.5777]], "relaxed_in": "r²SCAN", "starting_structure": "a calculated one from the Open Quantum Materials Database"}, "values": {"filled_shells": {"Cu 3d": {"electrons_per_atom": 9.6, "centre_eV": -2.1, "lower_mark_eV": -3.7, "upper_mark_eV": -0.6}, "Np 6d": {"electrons_per_atom": 2.4, "centre_eV": null, "lower_mark_eV": null, "upper_mark_eV": -1.1}, "Np 5f": {"electrons_per_atom": 4.0, "centre_eV": -0.72, "lower_mark_eV": -2.2, "upper_mark_eV": -0.2}, "S 3p": {"electrons_per_atom": 4.7, "centre_eV": -2.73, "lower_mark_eV": -4.4, "upper_mark_eV": -0.7}}, "shares_within_0.3_eV_of_the_valence_band_top_percent": {"Np 5f": 50, "S 3p": 29, "Cu 3d": 16, "Np 6d": 3, "the rest": 2}, "shares_within_0.3_eV_of_the_conduction_band_bottom_percent": {"Np 5f": 81, "S 3p": 10, "Np 6d": 4, "Cu 3d": 2, "the rest": 3}, "shares_of_the_highest_filled_state_percent": {"Np 5f": 54, "S 3p": 29, "Cu 3d": 9, "Np 6d": 3, "the rest": 4}, "shares_of_the_lowest_empty_state_percent": {"Np 5f": 87, "S 3p": 8, "Cu 3d": 1, "Np 6d": 1, "the rest": 3}}, "ground_state": {"method": "r²SCAN", "program": "our DFT code", "energy_above_hull_meV_per_atom": 6, "magnetic_order": "antiferromagnetic"}, "notes_on_the_results": {"notes": ["Part of Np 6d lies far down, among the s bands, which pull its lower mark down to −12.5 eV, and can pull its centre too, which comes out at −4.42 eV, so neither is given as a value."]}, "run_times": {"this_property": ["Our DFT code, r²SCAN single point with density of states (24 atoms, 147 k-points, 675-point k-mesh for the density of states, spin-polarised): 9.1 min on 16 vCPUs (Intel Xeon)."]}}